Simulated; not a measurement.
{"formula": "Ni2GeSe3", "space_group": "Imm2", "property": "relaxed structure and formation energy", "method": {"name": "r²SCAN", "program": "dft", "known_error": "On magnetic metals in our tests, it missed measured formation enthalpies by 0.08 eV per atom and volumes by 2% on average. Its competing phases and elements may have used any of our builds. Put on one zero, their energies agreed within 0.13 meV per atom in nine of ten, but about one magnetic run in fifty ended in another state."}, "notes": ["A learned potential took the relaxation's first steps, and DFT finished it. No distortion of lower symmetry was looked for, except any that an order of spins or orbitals brings, so the crystal may be unstable against one.", "The hull is built from a list of measured and predicted phases of these elements, in the same method. Most of those were relaxed by a learned potential and then loosely by DFT, which in a few left the potential's cell as it was.", "In our tests the cohesive energies of 22 transition metals missed by 0.4 eV per atom on average, and a compound carries its elements' errors in proportion.", "The states at the Fermi level are averaged over about 0.1 eV.", "A label such as Se1 counts that element's sites, in the structure's order.", "The formation energy is relative to ferromagnetic fcc Ni, diamond Ge and trigonal Se.", "Our list of phases has no other structure of this formula, so none was compared.", "Without a U, r²SCAN can turn an insulating sulfide or selenide with moments into a metal, as r²SCAN did GaV₄S₈ in our tests, though most such metals had no gap in HSE06 either."], "caution": "Some of these results are doubtful; see the notes after them.", "values": {"formation_energy_eV_per_atom": -0.208, "energy_above_hull_meV_per_atom": 137, "cohesive_energy_eV_per_atom": 3.67, "band_gap_eV": 0.0, "states_at_fermi_level_per_eV_per_atom": 0.59, "unenhanced_sommerfeld_coefficient_mJ_per_K2_per_mol_of_atoms": 1.38, "density_g_per_cm3": 5.8, "volume_Å3_per_atom": 20.38, "magnetic_order": "antiferromagnetic", "kind_of_order_is_decided_in_this_method": false, "net_moment_μB_per_formula_unit": 0.0, "dimensions_of_bonding": 3, "is_polar": true, "nearest_neighbours_Å": {"Ni–Se": 2.3, "Ge–Se": 2.47}, "neighbours": {"Ni": "4 Se (3 at 2.30 and 1 at 2.32 Å) [NiSe₄ tetrahedron, angles 106 to 113°]", "Ge": "4 Se (2 at 2.47 and 2 at 2.54 Å) [GeSe₄ tetrahedron, angles 99 to 116°]", "Se1": "2 Ni at 2.30 Å (112° apart) and 2 Ge at 2.54 Å", "Se2": "3 Ni (2 at 2.30 and 1 at 2.32 Å) and 1 Ge at 2.47 Å"}, "shortest_distances_of_other_pairs_Å": {"Ni–Ge": 3.74, "Ni–Ni": 3.82, "Ge–Ge": 3.85}, "lowest_mixture_of_other_formulas": [{"formula": "Ni3Se4", "space_group": "Fd-3m", "share_of_atoms": 0.5, "formation_energy_eV_per_atom": -0.368, "structure_is_from": "the Materials Project"}, {"formula": "NiGeSe", "space_group": "P2_1/c", "share_of_atoms": 0.357, "formation_energy_eV_per_atom": -0.325, "structure_is_from": "OQMD"}, {"formula": "GeSe2", "space_group": "P2_1/c", "share_of_atoms": 0.143, "formation_energy_eV_per_atom": -0.317, "structure_is_from": "the Materials Project"}], "energy_above_that_mixture_meV_per_atom": 137}, "structure": {"cell": {"a": 3.846, "b": 11.54, "c": 5.512}, "sites": [["Ni", "4d", 0, 0.3344, 0], ["Ge", "2a", 0, 0, 0.0327], ["Se", "2b", 0, 0.5, 0.2327], ["Se", "4d", 0, 0.1814, 0.2719]], "relaxed_in": "r²SCAN", "before_relaxation": {"source": "a calculated one from the Alexandria database", "space_group": "Imm2", "cell": {"a": 3.876, "b": 11.788, "c": 5.531}, "sites": [["Ni", "4d", 0, 0.3334, 0], ["Ge", "2a", 0, 0, 0.0314], ["Se", "2b", 0, 0.5, 0.2243], ["Se", "4d", 0, 0.1829, 0.2727]]}}, "notes_on_the_results": {"notes": ["Through its 4 Se, Ni shares corners with 7 Ni (Ni–Se–Ni 112 to 114°) and 5 Ge. Through its 4 Se, Ge shares corners with 10 Ni and 2 Ge (Ge–Se–Ge 99°).", "The magnetic order is undecided, since the lowest states are too close to rank with confidence. Only some starts reach its moments, and DFT often gives such a metal moments that the real one lacks, so this one's may not be real."]}, "run_times": {"relaxation_and_ground_state": ["The learned potential PET-OMat, first guess at the structure, which DFT may not use (6 atoms): 8 s on 4 vCPUs (Intel Xeon).", "r²SCAN single point, 11 runs (6 atoms): from 13 s (360 k-points, light settings) to 50 s (360 k-points, spin-polarised, light settings) on 4 vCPUs (Intel Xeon), summing to 5.2 min.", "r²SCAN single point, 7 runs (12 atoms, spin-polarised): from 19 s (180 k-points, light settings) to 48 s (480 k-points) on 16 vCPUs (Intel Xeon), summing to 3.6 min.", "r²SCAN relaxation, 2 runs (6 atoms, 320 k-points): 33 s (5 steps) and 36 s (6 steps) on 4 vCPUs (Intel Xeon).", "r²SCAN relaxation, 3 runs: from 29 s (6 atoms, 960 k-points, 4 steps) to 48 s (12 atoms, 480 k-points, spin-polarised, 6 steps) on 16 vCPUs, summing to 1.8 min.", "r²SCAN single point with band energies (12 atoms, 480 k-points, bands at 183 k-points, spin-polarised): 79 s on 16 vCPUs (Intel Xeon).", "Together these used 2.2 vCPU-hours."]}}